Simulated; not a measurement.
{"material": "amorphous Al₅₆Si₄₄ oxynitride with 5% N", "nominal_atomic_percent": {"Al": 20.91, "N": 3.13, "O": 59.53, "Si": 16.43}, "how_its_cells_were_made": "The learned potential PET-MAD-S 1.6 cooled 6 melts of about 100 atoms (starting temperature 3900 to 4200 K) at 86 to 92 K/ps, with its pressure corrected to DFT's, to 45% of their starting temperature, and then to 300 K in a few ps. VASP, in r²SCAN+rVV10 without spin, then relaxed each glass's atoms and volume at 0 K. Springs kept the hot anions from pairing. So fast a quench leaves more disorder than a real glass has, and the composition may really crystallise or unmix.", "cell": "Number 4 of 6. One cell's values scatter about the glass's.", "atoms_in_the_cell": {"Al": 21, "N": 3, "O": 61, "Si": 17}, "structure": {"method": "A learned potential's quench, last relaxed in r²SCAN+rVV10 by our DFT code.", "cubic_cell_side_angstrom": 11.137, "positions_angstrom": {"Al": [[10.59, 5.24, 3.57], [9.8, 0.9, 9.22], [7.14, 7.91, 6.91], [4.19, 10.78, 2.76], [2.63, 2.75, 7.25], [2.56, 10.76, 7.04], [10.82, 1.13, 0.68], [5.85, 1.59, 1.01], [8.16, 0.66, 6.53], [8.2, 0.32, 0.46], [6.64, 1.24, 9.06], [6.73, 8.82, 9.91], [0.5, 2.75, 4.75], [2.11, 0.53, 9.53], [9.17, 3.59, 7.62], [8.64, 2.65, 4.6], [9.66, 9.57, 2.64], [6.34, 8.71, 3.83], [2.49, 5.0, 8.67], [0.39, 2.88, 9.53], [9.82, 9.43, 11.08]], "N": [[0.63, 1.21, 10.22], [1.38, 5.92, 7.54], [9.84, 10.8, 1.3]], "O": [[5.72, 10.5, 3.66], [3.38, 0.96, 3.38], [0.03, 8.41, 7.47], [1.9, 7.76, 9.26], [7.28, 3.27, 3.82], [8.61, 8.67, 7.39], [4.54, 3.45, 10.46], [10.13, 3.55, 4.18], [8.13, 0.82, 4.54], [2.77, 3.79, 1.22], [2.87, 10.19, 10.56], [8.5, 2.49, 6.36], [5.91, 5.23, 9.31], [10.95, 1.2, 4.81], [10.98, 4.29, 10.3], [8.61, 4.84, 9.12], [5.81, 5.31, 3.25], [6.81, 1.26, 10.78], [8.2, 0.81, 8.34], [6.62, 10.97, 6.48], [0.51, 2.27, 1.68], [1.63, 10.21, 8.57], [5.39, 0.07, 8.81], [3.92, 4.08, 7.87], [10.02, 10.23, 9.1], [2.93, 5.46, 10.25], [2.79, 1.14, 8.05], [1.37, 10.51, 5.84], [6.2, 2.79, 8.43], [7.93, 9.61, 3.27], [5.43, 7.82, 2.7], [3.01, 1.93, 5.75], [1.78, 3.39, 8.69], [7.26, 6.23, 7.33], [0.41, 9.13, 10.87], [0.37, 5.77, 4.94], [8.0, 9.83, 10.72], [9.27, 6.2, 3.02], [9.44, 8.22, 1.4], [7.5, 7.25, 9.8], [4.1, 10.04, 6.79], [10.61, 9.78, 4.07], [4.62, 3.22, 4.21], [4.69, 5.74, 0.98], [7.21, 0.74, 2.01], [10.54, 6.74, 9.33], [5.58, 3.04, 1.83], [10.24, 2.44, 8.4], [7.21, 6.61, 1.4], [9.9, 10.71, 6.51], [6.52, 8.2, 5.39], [10.08, 4.83, 6.91], [6.15, 8.88, 8.14], [1.93, 3.06, 3.65], [4.66, 0.27, 1.04], [1.15, 3.57, 6.2], [0.57, 4.86, 2.3], [9.31, 1.49, 10.83], [5.28, 9.05, 10.88], [3.52, 9.45, 1.86], [9.37, 5.81, 0.37]], "Si": [[0.64, 7.18, 8.35], [9.93, 5.43, 10.08], [3.76, 4.64, 0.22], [9.93, 9.44, 7.66], [11.07, 10.78, 5.22], [7.27, 11.11, 3.44], [5.52, 10.3, 7.48], [0.44, 5.1, 6.38], [3.33, 2.28, 4.24], [1.63, 9.2, 9.88], [1.41, 3.54, 2.05], [7.29, 5.95, 8.89], [5.74, 6.38, 2.05], [8.8, 6.69, 1.58], [4.16, 9.89, 0.45], [5.16, 3.85, 8.97], [5.86, 3.71, 3.27]]}}, "density": {"method": "The volume that VASP's r²SCAN+rVV10 gave after the learned potential's quench.", "known_error": "It was 4% from the measured density (root mean square) in 45 oxide glasses and dense films.", "g_per_cm3": 2.48}, "thermal_conductivity": {"method": "Calculated by the harmonic theory of Allen and Feldman, in r²SCAN+rVV10 without spin, by our plane-wave PAW DFT code. That relaxed the cell's atoms again at its volume, to 0.003 eV/Å, and found its force constants by perturbation theory, at 500 eV and Γ. They were interpolated to 4×4×4 wavevectors, with the long-ranged forces of the Born charges. A mode's diffusivity sums its couplings to the others by the heat flux, and we gave that sum's delta function a Gaussian's standard deviation of 1.5 meV, which is four spacings of the lower half of the modes. The modes have Bose–Einstein statistics, and the structure is frozen at every temperature. Anharmonicity, the long free paths of sound waves, any electrons' heat and a film's interfaces are left out.", "known_error": "It usually reads low, and it failed its check on films. For about 55 bulk oxide glasses at room temperature, it gave a median 0.8 of the measured value, and 0.65 to 1.1 for eight in ten. About a quarter of those were measured as diffusivities, which we multiplied by our own heat capacities. For 19 oxide and nitride films the median was 0.8 too, but that range was 0.5 to 1.6, and it predicted the changes between one laboratory's films no better than assuming none. In–Zn and In–Ga–Zn oxides read 0.45 to 0.75, and no oxide of Hf or Zr could be checked. Other temperatures are nearly unchecked, and the cold values can be much lower still, as Si₃N₄'s was at 100 K.", "at_300_k_w_per_m_k": 0.965, "along_x_y_and_z_at_300_k_w_per_m_k": [1.03, 0.879, 0.983], "by_temperature_w_per_m_k": {"100 K": 0.433, "150 K": 0.633, "200 K": 0.779, "250 K": 0.885, "300 K": 0.965, "400 K": 1.07, "500 K": 1.13, "600 K": 1.17}}, "dielectric_response": {"method": "Perturbation theory in r²SCAN+rVV10 by our DFT code, on a shifted 2×2×2 mesh, with the ions' part from the harmonic modes at Γ. One soft mode can dominate that part in a cell.", "known_error": "These weren't themselves checked against measurements. In 356 oxide cells both constants were a median 2% above those of a method in VASP, whose static constant erred by about 25% against measured oxides. That one was 1.6 to 1.8 times too high for five of nine films with much La or Zr, and only 0.4 to 0.6 of the four highest measured constants, those of Nb₂O₅, SrTa₂O₆, LaLuO₃ and a bismuth borate.", "electronic_dielectric_constant": 2.4, "static_dielectric_constant": 5.37, "mean_born_charges_e": {"Al": 2.63, "N": -1.94, "O": -1.69, "Si": 3.16}}, "run_times": ["r²SCAN+rVV10 relaxation, perturbation theory with a field and Allen–Feldman sums in our DFT code (102 atoms): 433 s on 16 vCPUs (AMD EPYC)."]}